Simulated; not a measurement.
{"formula": "IrCu2Al4", "space_group": "Cmmm", "property": "Bader charges", "method": {"name": "r²SCAN, with Bader's analysis of the density", "program": "our DFT code", "known_error": "In our tests on over 100 crystals, our DFT code's and VASP's mean charges of an element differed by 0.01 e in the median, and by about 0.3 e at most, in perchlorates, where our DFT code's match a calculation with all the electrons."}, "notes": ["Sites are numbered by element in the order of the structure's list, and are given only where an element's atoms differ by 0.05 e or more.", "A Bader charge is not an oxidation state: in a salt it's usually smaller, and in an alloy it also counts how the atoms share the space.", "Our own script averages the atoms' charges, and gives any maximum of the density on a bond between two like atoms of a non-metal or metalloid to those atoms.", "Electrons between the atoms, as in an electride, count as an atom's unless the density has a maximum there.", "The values leave out spin–orbit coupling."], "structure": {"cell": {"a": 6.091, "b": 8.085, "c": 4.073}, "sites": [["Ir", "2a", 0, 0, 0], ["Cu", "4j", 0, 0.2382, 0.5], ["Al", "4e", 0.25, 0.25, 0], ["Al", "4h", 0.2742, 0, 0.5]], "relaxed_in": "r²SCAN", "starting_structure": "a calculated one from the Alexandria database"}, "values": {"mean_charges_e": {"Ir": -4.2, "Cu": -1.56, "Al": 1.83}, "charges_of_unlike_sites_e": {"Al1": 1.87, "Al2": 1.79}, "mean_basin_volumes_Å3": {"Ir": 33.2, "Cu": 19.3, "Al": 7.1}}, "ground_state": {"method": "r²SCAN", "program": "our DFT code", "energy_above_hull_meV_per_atom": 0, "magnetic_order": "none"}, "run_times": {"this_property": ["Our DFT code, r²SCAN single point with Bader charges (7 atoms, 864 k-points): 40 s on 4 vCPUs (AMD EPYC)."]}}